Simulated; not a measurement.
{"formula": "HfZr5Ru4", "space_group": "P4/mmm", "property": "plasma frequency and Fermi velocity", "method": {"name": "r²SCAN", "program": "The DFT code and BoltzTraP2 26.3.1", "known_error": "In our tests on 28 metals, its plasma frequencies missed the measured ones by 13% in the median and were mostly too high, most of all in the magnets Fe and FeSn, at 1.7 and 2.6 times the measured."}, "notes": ["BoltzTraP2 interpolated the bands from 759 irreducible k-points. The sums over the Fermi surface are at 300 K, without spin–orbit coupling. The plasma frequency is Drude's, unscreened. All electrons are taken to have one mean free path λ, which isn't calculated. Correlations that make electrons heavier are left out."], "structure": {"cell": {"a": 3.263, "c": 17.227}, "sites": [["Hf", "1a", 0, 0, 0], ["Zr", "1d", 0.5, 0.5, 0.5], ["Zr", "2h", 0.5, 0.5, 0.1216], ["Zr", "2h", 0.5, 0.5, 0.3103], ["Ru", "2g", 0, 0, 0.2169], ["Ru", "2g", 0, 0, 0.4055]], "relaxed_in": "r²SCAN", "starting_structure": "a calculated one from the Alexandria database"}, "values": {"plasma_frequency_eV": 3.6, "rms_fermi_velocity_1e5_m_per_s": 4.67, "resistivity_times_mean_free_path_1e-16_ohm_m2": 19.5, "lowest_plasma_frequency_eV": 2.9, "highest_plasma_frequency_eV": 3.9, "resistivity_times_mean_free_path_along_best_axis_1e-16_ohm_m2": 16.5, "resistivity_times_mean_free_path_along_worst_axis_1e-16_ohm_m2": 30.5}, "ground_state": {"method": "r²SCAN", "program": "dft", "energy_above_hull_meV_per_atom": 46, "magnetic_order": "none"}, "notes_on_the_results": {"notes": ["The plasma frequency is 3.90 eV in the ab plane and 2.90 along c, with a root mean square of 3.60. On their own k-mesh, these sums have 0.42 states per eV and atom at the Fermi level.", "The resistivity times λ is 16.5 × 10⁻¹⁶ Ω m² in the ab plane and 30.5 along c, with a harmonic mean of 19.5."]}, "run_times": {"this_property": ["r²SCAN single point with band energies (10 atoms, 288 k-points, bands at 56 k-points): 16 s on 4 vCPUs (AMD EPYC).", "r²SCAN single point with band energies, 6 runs (10 atoms, 288 k-points): from 12 s (bands at 128 k-points) to 25 s (bands at 320 k-points) on 16 vCPUs (AMD EPYC), summing to 1.8 min.", "BoltzTraP2, band interpolation and Boltzmann transport, 4 runs (10 atoms): from 3 s (9 bands, 56 irreducible k-points) to 7 s (9 bands, 759 irreducible k-points) on 4 vCPUs (Intel Xeon), summing to 18 s.", "Together these used 31 vCPU-minutes."]}}